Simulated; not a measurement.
{"formula": "CaF2", "space_group": "P6_3/mmc", "property": "vacancy", "of": {"defect": "F vacancy", "charge": 0}, "method": {"name": "r²SCAN supercell, relaxed in a fixed cell", "program": "dft", "known_error": "In 25 pure metals the vacancy's energy was 0.3 eV from the measured one on average and up to 1.1 eV off, and five vacancies other than O's in compounds with a gap were 0.2 to 1.1 eV too low; no alloy or metallic compound was checked, and of magnetic compounds only two oxides, whose O vacancies were 0.3 and 0.9 eV too high."}, "notes": ["Only the neutral defect was calculated, though in a crystal with a gap a charged one may cost less.", "An element's sites are numbered in the order in which the structure lists them.", "The remaining notes are on the crystal's structure and ground state.", "The gap of a halide in r²SCAN is typically 25 to 35% too narrow, by our tests."], "structure": {"cell": {"a": 3.861, "c": 5.579}, "sites": [["Ca", "2c", "1/3", "2/3", 0.25], ["F", "2a", 0, 0, 0], ["F", "2d", "1/3", "2/3", 0.75]], "relaxed_in": "r²SCAN", "starting_structure": "a calculated one from the Materials Cloud three-dimensional crystals database, as copied in the data set Massive Atomic Diversity"}, "values": {"formation_energy_with_its_atom_put_in_its_element_eV": null, "element_as": null, "change_of_net_moment_muB": null}, "ground_state": {"method": "r²SCAN", "program": "dft", "energy_above_hull_meV_per_atom": 191, "magnetic_order": "none"}, "notes_on_the_results": {"notes": ["Its energy isn't settled. Of the 27 atoms over 5.6 Å away, it moves 10 by more than the 0.5 Å that is allowed. The largest such move is F's 0.88 Å, so the supercell may be too small for it, or the crystal unstable. The crystal itself has a lower form, into which the defect lets it relax. With the atom put back, the supercell of 84 atoms relaxes to 88 meV per atom under the crystal, or 7.35 eV in all. There F has moved furthest, by 0.89 Å, and to within 0.1 Å the space group is P-3. In a supercell of 84 atoms that repeats every 10.2 Å, the calculation gave 6.81 eV for the vacancy on F1, against F₂ molecules. The vacancy is set against the supercell relaxed without it, which lies 7.35 eV under the undistorted crystal. The cell's net moment changed by 1.00 μB. A lone vacancy's energy in this crystal may be very different, so nothing here counts as a value. A learned potential (PET-OMat) finds the crystal itself ready to distort, as DFT does, so DFT started from the undistorted crystal. Other minima weren't looked for, and one may be lower.", "The remaining notes are on the crystal's structure and ground state.", "The crystal lies 191 meV per atom above another structure of this formula, a measured one (COD 2300449) in space group Fm-3m."]}, "run_times": {"this_property": ["The learned potential PET-OMat, relaxations of a supercell with a vacancy (83 atoms, 2 defect positions): 88 s on 16 vCPUs (Intel Xeon).", "r²SCAN relaxation in a fixed cell, 5 runs (6 k-points): from 22 s (84 atoms, 6 steps) to 62 s (83 atoms, 11 steps) on 16 vCPUs (Intel Xeon), summing to 4.1 min.", "r²SCAN single point, 6 runs: from 24 s to 95 s (both of those: 83 atoms, 6 k-points, spin-polarised) on 16 vCPUs (Intel Xeon), summing to 5.4 min.", "r²SCAN single point, 2 runs (6 atoms): 4 s (84 k-points) and 6 s (224 k-points) on 4 vCPUs (AMD EPYC).", "Together these used 2.9 vCPU-hours.", "Its runs, timed or not, include those on the perfect crystal, but not any shared ones behind its element's energy."]}}